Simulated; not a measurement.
{"formula": "BaNi2Si2", "space_group": "P4/nmm", "property": "electric field gradients and quadrupole couplings", "method": {"name": "r²SCAN", "program": "dft", "known_error": "In our tests on 74 crystals, 83 quadrupole couplings of various elements lay typically 10% from the measured ones, and within 25% four times in five, though small ones can be far off."}, "notes": ["The gradients are for atoms at rest. Vzz is the tensor's principal value of largest size. A coupling is the size of eQVzz/h, for the isotope's tabulated quadrupole moment Q (Stone, IAEA, INDC(NDS)-0833, 2021). A site's number counts its element's sites in the structure's order."], "caution": "Some of these results are doubtful; see the notes after them.", "structure": {"origin_choice": 2, "cell": {"a": 4.059, "c": 11.651}, "sites": [["Ba", "2c", 0.25, 0.25, 0.2522], ["Ni", "2a", 0.75, 0.25, 0], ["Ni", "2c", 0.25, 0.25, 0.5889], ["Si", "2b", 0.75, 0.25, 0.5], ["Si", "2c", 0.25, 0.25, 0.9132]], "relaxed_in": "r²SCAN", "starting_structure": "a guess, made by putting other elements into a known structure and scaling its cell"}, "values": {"sites": {"Ba": {"Vzz_1e21_V_per_m2": -7.55, "asymmetry": 0.0, "Vzz_axis": "along c", "isotope": "137Ba", "quadrupole_coupling_size_MHz": 43.1, "highest_NQR_line_MHz": 21.6}, "Ni1": {"Vzz_1e21_V_per_m2": null}, "Ni2": {"Vzz_1e21_V_per_m2": null}, "Si1": {"Vzz_1e21_V_per_m2": -2.77, "asymmetry": 0.0}, "Si2": {"Vzz_1e21_V_per_m2": 2.16, "asymmetry": 0.0}}}, "ground_state": {"method": "r²SCAN", "program": "dft", "energy_above_hull_meV_per_atom": 144, "magnetic_order": "none"}, "notes_on_the_results": {"notes": ["In 10²¹ V/m², Vzz comes out as +0.27 (asymmetry 0.00) at Ni1 and +0.01 (asymmetry 0.00) at Ni2. That isn't given as a value, since it changes much with the k-points.", "At Si1 and Si2, a coarser mesh of k-points may change the gradient by up to a quarter, or by 0.04 × 10²¹ V/m² where it is small.", "The remaining notes are on the crystal's structure and ground state.", "The crystal's relaxation moved far from the starting structure.", "The crystal lies 144 meV per atom above another structure of this formula, a measured one (COD 7221340) in space group Cmcm."]}, "run_times": {"this_property": ["r²SCAN single point with electric field gradients (10 atoms, 1,960 k-points): 15 s on 16 vCPUs (AMD EPYC).", "r²SCAN single point with electric field gradients (10 atoms, 968 k-points): 43 s on 4 vCPUs (Intel Xeon).", "Together these used 6.9 vCPU-minutes."]}}